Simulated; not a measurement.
{"material": "Ag(111) on YAlO₃(001) (orthorhombic perovskite structure)", "family": "metal films on oxides and halides", "design": {"metal": "Ag(111)", "substrate": "YAlO3(001)"}, "interface": "Ag(111) on YAlO₃(001) (orthorhombic perovskite structure)", "metal_structure": "fcc", "model": "A clean film on a clean face, at 0 K. It is strained to a common cell with at least six of its atoms to a layer, and never to a smaller one or a multiple of that, even where the two lattices match, so it usually meets the face at many different sites. The work of adhesion is the work to part them, or twice the metal's surface energy if that is less. The contact angle follows from it by the Young–Dupré equation.", "method": "r²SCAN+rVV10 with PAW at 450 eV, in the DFT code. The learned potential PET-MAD searched for the face's reconstruction and the film's placing, and DFT relaxed the lowest that it found, with the ceramic's lower half held and the film's outer layers rigid. There is no dipole correction. Each material's crystal and surface energy, and an insulator's band edges, were calculated once beforehand, and aren't among this design's timed runs.", "check_against_measurements": {"summary": "The work of adhesion was compared with published wetting, mostly read at second hand (Harding 1970, Ogino 1973, Li 1992, Gladkikh 2015, and others). Nearly all is of liquid drops, whose works were divided by 0.78, the median ratio of the liquids' measured tensions to the calculated surface energies. On 46 pairs, changes were 0.73 J/m² off, against 0.84 for predicting none, but changes of substrate alone were no better than predicting none, and Fe, Co and Ni on silica came out about 1 J/m² too low. So the least change is supported only for a change of metal. A single contact angle, fitted to all pairs, does better, at 0.60. Pairs that reacted in the laboratory were left out, though some are allowed here, such as Ti on MgO. The angle was not scored, and the height and the barrier are unchecked. Three pairs that were found later, on Y₂O₃ and BaTiO₃, were missed by 0.4 to 0.6 J/m², and leave those figures nearly as they are. Only 16 of the listed crystals were compared, so the rest are unchecked, as are films of Sb, Bi and compounds.", "properties": {"work of adhesion": {"bar": "missed, with an error in a change of 0.73 J/m² where at most 0.45 was allowed, and 73% of signs right where 80% were needed", "least_change_taken_as_resolved": "0.8 J/m²"}}, "failed": {"a work of adhesion's change between two substrates": "an error in a change of 0.68 J/m², against a bar of 0.45 and 0.60 for predicting no change"}}, "work_of_adhesion_J_per_m2": 0.87, "work_to_part_J_per_m2": 0.87, "work_to_part_before_sides_relax_J_per_m2": 0.96, "work_to_part_by_PET_MAD_J_per_m2": 0.52, "given_back_as_sides_relax_J_per_m2": {"film": 0.02, "ceramic": 0.07}, "contact_angle_degrees": 107, "metal_surface_energy_J_per_m2": 1.24, "ceramic_surface_energy_mean_of_both_faces_J_per_m2": 2.05, "first_layer_above_highest_ceramic_atom_angstrom": 2.21, "first_layer_to_nearest_ceramic_atom": {"Ag–O": {"least_angstrom": 2.35, "mean_angstrom": 2.83, "film_atoms": 11, "film_atoms_near_the_least": 4, "near_means_within_angstrom": 0.35}, "Ag–Y": {"least_angstrom": 3.12, "mean_angstrom": 3.51, "film_atoms": 11, "film_atoms_near_the_least": 7, "near_means_within_angstrom": 0.35}, "Ag–Al": {"least_angstrom": 3.3, "mean_angstrom": 3.71, "film_atoms": 11, "film_atoms_near_the_least": 5, "near_means_within_angstrom": 0.35}}, "in_the_top_angstrom_of_a_cell_of_the_bare_face": "3 O, 2 Y and 2 Al", "area_angstrom2": 78.2, "film_principal_strains": [0.0334, -0.0436], "angle_as_laid_between_film_shortest_in_plane_bond_and_face_shortest_repeat_degrees": 13.0, "k_mesh": [4, 3, 1], "electron_barrier_with_HSE06_edges_eV": 3.51, "ceramic_HSE06_gap_on_its_mesh_eV": 7.38, "barrier_range_over_the_middle_atoms_eV": 0.51, "barrier_definition": "The bulk's HSE06 conduction edge, lined up on the electrostatic potential at the slab's middle atoms, less the slab's r²SCAN+rVV10 Fermi level. The range is the span of those atoms' line-ups. That span is between single sites of a thin, relaxed slab, and isn't the mean's error. In 173 test designs the innermost atoms alone moved the mean by at most about 0.25 eV.", "bulk_HSE06_and_r2SCAN_edges_seconds_on_16_CPUs": 37, "crystals": ["YAlO₃ is indexed in Pnma, with a = 5.310 Å, b = 7.362 Å, c = 5.168 Å, as DFT relaxed it. It started from the Materials Project's entry mp-3792, which PET-MAD relaxed first."], "structure_relaxed_by_PET_MAD": {"cell_angstrom": [[0.0, 7.362, 0.0], [-10.621, 0.0, 0.0], [0.0, 0.0, 29.976]], "elements": ["O", "O", "O", "O", "O", "O", "Y", "Y", "Al", "Al", "Al", "Al", "Y", "Y", "O", "O", "O", "O", "O", "O", "O", "O", "O", "O", "O", "O", "Y", "Y", "Al", "Al", "Al", "Al", "Y", "Y", "O", "O", "O", "O", "O", "O", "O", "O", "O", "O", "O", "O", "Y", "Y", "Al", "Al", "Al", "Al", "Y", "Y", "O", "O", "O", "O", "O", "O", "O", "O", "O", "O", "O", "O", "Y", "Y", "Al", "Al", "Al", "Al", "Y", "Y", "O", "O", "O", "O", "O", "O", "Ag", "Ag", "Ag", "Ag", "Ag", "Ag", "Ag", "Ag", "Ag", "Ag", "Ag", "Ag", "Ag", "Ag", "Ag", "Ag", "Ag", "Ag", "Ag", "Ag", "Ag", "Ag", "Ag", "Ag", "Ag", "Ag", "Ag", "Ag", "Ag", "Ag", "Ag", "Ag", "Ag", "Ag", "Ag", "Ag", "Ag", "Ag", "Ag", "Ag", "Ag", "Ag", "Ag", "Ag"], "positions_angstrom": [[-0.938, 0.128, 5.5], [-6.248, 0.128, 5.5], [-0.938, 3.552, 5.5], [-6.248, 3.552, 5.5], [-2.647, 5.521, 6.019], [-7.958, 5.521, 6.019], [-5.199, 1.84, 6.329], [-10.509, 1.84, 6.329], [-2.489, 7.311, 6.464], [-7.8, 7.311, 6.464], [-2.49, 3.731, 6.464], [-7.8, 3.731, 6.464], [-0.207, 5.521, 6.278], [-5.517, 5.521, 6.278], [-2.853, 1.84, 6.543], [-8.163, 1.84, 6.543], [-4.17, 3.955, 7.418], [-9.481, 3.955, 7.418], [-4.17, 7.088, 7.418], [-9.481, 7.088, 7.418], [-1.567, 7.078, 8.01], [-6.878, 7.078, 8.01], [-1.567, 3.965, 8.01], [-6.877, 3.965, 8.01], [-0.134, 1.84, 8.546], [-5.444, 1.84, 8.546], [-2.941, 5.521, 8.914], [-8.252, 5.521, 8.914], [-5.296, 7.361, 8.976], [-10.606, 7.361, 8.976], [-5.296, 3.682, 8.976], [-10.606, 3.682, 8.976], [-2.412, 1.84, 9.026], [-7.722, 1.84, 9.026], [-5.172, 5.521, 9.398], [-10.483, 5.521, 9.398], [-3.753, 3.358, 10.051], [-9.064, 3.358, 10.051], [-3.753, 0.323, 10.051], [-9.064, 0.323, 10.051], [-1.099, 0.331, 10.544], [-6.402, 0.322, 10.555], [-1.1, 3.35, 10.544], [-6.402, 3.359, 10.556], [-2.51, 5.521, 11.162], [-7.825, 5.522, 11.163], [-5.052, 1.839, 11.518], [-10.349, 1.844, 11.509], [-2.653, 7.356, 11.593], [-7.966, 7.353, 11.605], [-2.653, 3.687, 11.591], [-7.969, 3.693, 11.604], [-0.278, 5.528, 11.616], [-5.601, 5.521, 11.615], [-2.8, 1.842, 12.035], [-8.082, 1.842, 12.038], [-4.236, 3.985, 12.575], [-9.569, 3.951, 12.534], [-4.24, 7.056, 12.568], [-9.562, 7.1, 12.538], [-1.565, 7.066, 13.203], [-6.879, 7.055, 13.233], [-1.567, 3.982, 13.209], [-6.884, 3.984, 13.235], [-0.219, 1.847, 13.898], [-5.5, 1.837, 13.894], [-2.881, 5.518, 14.331], [-8.147, 5.529, 14.483], [-5.198, 7.319, 14.094], [-10.503, 7.336, 14.064], [-5.202, 3.714, 14.096], [-10.511, 3.732, 14.063], [-2.494, 1.841, 14.241], [-7.797, 1.85, 14.249], [-5.241, 5.514, 14.59], [-10.528, 5.54, 14.534], [-3.683, 3.48, 15.113], [-9.021, 3.492, 15.087], [-3.669, 0.181, 15.089], [-9.005, 0.22, 15.09], [-10.785, 6.376, 17.284], [-9.754, 11.077, 17.327], [-8.821, 8.35, 17.369], [-13.628, 7.084, 17.331], [-12.652, 4.368, 17.356], [-11.687, 9.078, 17.385], [-16.608, 7.796, 17.299], [-15.636, 5.127, 17.278], [-14.65, 9.794, 17.319], [-18.419, 5.713, 17.541], [-17.497, 10.427, 17.334], [-10.416, 8.052, 19.737], [-9.488, 5.383, 19.747], [-8.504, 10.071, 19.72], [-13.345, 8.753, 19.721], [-12.374, 6.078, 19.706], [-11.383, 10.74, 19.737], [-16.199, 9.395, 19.718], [-15.257, 6.727, 19.694], [-14.298, 11.428, 19.71], [-18.147, 7.411, 19.792], [-17.151, 4.692, 19.796], [-10.101, 9.728, 22.124], [-9.135, 7.051, 22.124], [-8.17, 4.374, 22.124], [-12.997, 10.397, 22.124], [-12.032, 7.72, 22.124], [-11.066, 5.043, 22.124], [-15.894, 11.066, 22.124], [-14.928, 8.389, 22.124], [-13.963, 5.712, 22.124], [-17.825, 9.058, 22.124], [-16.859, 6.381, 22.124], [-10.744, 6.604, 24.476], [-9.779, 11.289, 24.476], [-8.813, 8.612, 24.476], [-13.641, 7.274, 24.476], [-12.675, 4.597, 24.476], [-11.71, 9.282, 24.476], [-16.538, 7.943, 24.476], [-15.572, 5.266, 24.476], [-14.606, 9.951, 24.476], [-18.469, 5.935, 24.476], [-17.503, 10.62, 24.476]]}, "structure_relaxed_by_DFT": {"cell_angstrom": [[0.0, 7.362, 0.0], [-10.621, 0.0, 0.0], [0.0, 0.0, 29.976]], "elements": ["O", "O", "O", "O", "O", "O", "Y", "Y", "Al", "Al", "Al", "Al", "Y", "Y", "O", "O", "O", "O", "O", "O", "O", "O", "O", "O", "O", "O", "Y", "Y", "Al", "Al", "Al", "Al", "Y", "Y", "O", "O", "O", "O", "O", "O", "O", "O", "O", "O", "O", "O", "Y", "Y", "Al", "Al", "Al", "Al", "Y", "Y", "O", "O", "O", "O", "O", "O", "O", "O", "O", "O", "O", "O", "Y", "Y", "Al", "Al", "Al", "Al", "Y", "Y", "O", "O", "O", "O", "O", "O", "Ag", "Ag", "Ag", "Ag", "Ag", "Ag", "Ag", "Ag", "Ag", "Ag", "Ag", "Ag", "Ag", "Ag", "Ag", "Ag", "Ag", "Ag", "Ag", "Ag", "Ag", "Ag", "Ag", "Ag", "Ag", "Ag", "Ag", "Ag", "Ag", "Ag", "Ag", "Ag", "Ag", "Ag", "Ag", "Ag", "Ag", "Ag", "Ag", "Ag", "Ag", "Ag", "Ag", "Ag"], "positions_angstrom": [[-0.938, 0.128, 5.5], [-6.248, 0.128, 5.5], [-0.938, 3.552, 5.5], [-6.248, 3.552, 5.5], [-2.647, 5.521, 6.019], [-7.958, 5.521, 6.019], [-5.199, 1.84, 6.329], [-10.509, 1.84, 6.329], [-2.489, 7.311, 6.464], [-7.8, 7.311, 6.464], [-2.49, 3.731, 6.464], [-7.8, 3.731, 6.464], [-0.207, 5.521, 6.278], [-5.517, 5.521, 6.278], [-2.853, 1.84, 6.543], [-8.163, 1.84, 6.543], [-4.17, 3.955, 7.418], [-9.481, 3.955, 7.418], [-4.17, 7.088, 7.418], [-9.481, 7.088, 7.418], [-1.567, 7.078, 8.01], [-6.878, 7.078, 8.01], [-1.567, 3.965, 8.01], [-6.877, 3.965, 8.01], [-0.134, 1.84, 8.546], [-5.444, 1.84, 8.546], [-2.941, 5.521, 8.914], [-8.252, 5.521, 8.914], [-5.296, 7.361, 8.976], [-10.606, 7.361, 8.976], [-5.296, 3.682, 8.976], [-10.606, 3.682, 8.976], [-2.412, 1.84, 9.026], [-7.722, 1.84, 9.026], [-5.172, 5.521, 9.398], [-10.483, 5.521, 9.398], [-3.753, 3.358, 10.051], [-9.064, 3.358, 10.051], [-3.753, 0.323, 10.051], [-9.064, 0.323, 10.051], [-1.097, 0.329, 10.532], [-6.407, 0.327, 10.534], [-1.097, 3.351, 10.532], [-6.406, 3.354, 10.536], [-2.516, 5.52, 11.152], [-7.824, 5.521, 11.154], [-5.047, 1.837, 11.524], [-10.352, 1.841, 11.515], [-2.651, 7.357, 11.59], [-7.957, 7.357, 11.593], [-2.649, 3.683, 11.589], [-7.958, 3.687, 11.593], [-0.286, 5.527, 11.634], [-5.594, 5.517, 11.63], [-2.781, 1.839, 12.017], [-8.082, 1.841, 12.018], [-4.236, 3.96, 12.547], [-9.551, 3.961, 12.535], [-4.242, 7.076, 12.542], [-9.548, 7.09, 12.537], [-1.561, 7.065, 13.181], [-6.867, 7.055, 13.195], [-1.56, 3.98, 13.183], [-6.87, 3.979, 13.196], [-0.204, 1.845, 13.876], [-5.498, 1.833, 13.88], [-2.865, 5.512, 14.346], [-8.191, 5.526, 14.359], [-5.188, 7.314, 14.077], [-10.502, 7.339, 14.059], [-5.187, 3.707, 14.074], [-10.508, 3.72, 14.057], [-2.495, 1.831, 14.232], [-7.8, 1.847, 14.236], [-5.217, 5.507, 14.539], [-10.542, 5.534, 14.502], [-3.674, 3.471, 15.083], [-9.001, 3.501, 15.063], [-3.66, 0.169, 15.062], [-8.992, 0.206, 15.065], [-10.809, 6.363, 17.223], [-9.783, 11.058, 17.272], [-8.833, 8.324, 17.317], [-13.64, 7.069, 17.284], [-12.667, 4.354, 17.322], [-11.708, 9.062, 17.308], [-16.604, 7.773, 17.268], [-15.649, 5.106, 17.227], [-14.662, 9.782, 17.272], [-18.428, 5.691, 17.447], [-17.508, 10.399, 17.304], [-10.428, 8.047, 19.644], [-9.493, 5.383, 19.639], [-8.511, 10.066, 19.632], [-13.352, 8.756, 19.627], [-12.381, 6.071, 19.625], [-11.384, 10.732, 19.648], [-16.204, 9.39, 19.643], [-15.264, 6.723, 19.616], [-14.307, 11.427, 19.63], [-18.162, 7.402, 19.687], [-17.162, 4.692, 19.69], [-10.11, 9.738, 21.989], [-9.145, 7.061, 21.989], [-8.179, 4.384, 21.989], [-13.007, 10.407, 21.989], [-12.042, 7.73, 21.989], [-11.076, 5.053, 21.989], [-15.904, 11.076, 21.989], [-14.938, 8.399, 21.989], [-13.973, 5.722, 21.989], [-17.835, 9.069, 21.989], [-16.869, 6.391, 21.989], [-10.754, 6.614, 24.342], [-9.789, 11.3, 24.342], [-8.823, 8.622, 24.342], [-13.651, 7.284, 24.342], [-12.685, 4.607, 24.342], [-11.72, 9.292, 24.342], [-16.547, 7.953, 24.342], [-15.582, 5.276, 24.342], [-14.616, 9.961, 24.342], [-18.478, 5.945, 24.342], [-17.513, 10.63, 24.342]]}, "run_times": ["search of a film's placings with PET-MAD (124 atoms): 106 s on 16 vCPUs (AMD EPYC).", "r²SCAN+rVV10 relaxation of a slab, 5 runs (44 to 124 atoms): 71 to 634 s each on 16 vCPUs (AMD EPYC, Intel Xeon).", "r²SCAN+rVV10 levels of a slab (124 atoms): 141 s on 16 vCPUs (Intel Xeon)."]}